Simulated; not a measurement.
{"formula": "SrLaAg2Ge2", "space_group": "P-3m1", "property": "optical response and colour of a metal", "method": {"name": "r²SCAN", "program": "dft", "known_error": "In our tests on 21 metals, its reflectance near 633 nm missed the measured one by 4 percentage points in the median, but by 19 to 28 in copper, TiN and AuAl₂, and in an earlier test by 38 in VN."}, "notes": ["The spectrum is that of independent particles, without local fields or spin–orbit coupling. The free electrons' damping isn't calculated, but taken as 0.1 eV. The transitions between bands are smeared by 0.1 eV, and their lifetimes, which would smooth peaks and dips, are left out.", "A reflectance is a flat surface's at normal incidence, and the colour is that of its mirror reflection in daylight. They and ε are means over polarisations. The film is free-standing and has that mean ε, and the sunlight is AM1.5G. The sphere is far smaller than the wavelength, and a value for a range is a mean over photon energy. The dip is the lowest clear local minimum from 390 to 750 nm, and its place is only rough.", "r²SCAN puts the filled d bands of Ag too high, so any transitions from them begin too low, in a true metal by some tenths of an eV. r²SCAN misplaces the f levels of La, so the transitions from or to them are unreliable.", "The lowest plasmon is taken as the first energy at which ε₁ rises through zero with an ε₂ under 2, or under 5 if that zero is sharp. The strongest peak of energy loss can lie far higher. Over 8 eV ε₁ often grazes zero, so the plasmon can be many eV wide, and another zero could have counted. Its energy hasn't been tested against measurement."], "structure": {"cell": {"a": 4.497, "c": 8.563}, "sites": [["Sr", "1a", 0, 0, 0], ["La", "1b", 0, 0, 0.5], ["Ag", "2d", "1/3", "2/3", 0.251], ["Ge", "2d", "1/3", "2/3", 0.7314]], "relaxed_in": "r²SCAN", "starting_structure": "a guess, made by putting other elements into another crystal's structure, and relaxing or resizing it with learned potentials"}, "values": {"unscreened_plasma_energy_of_free_electrons_eV": 2.97, "least_unscreened_plasma_energy_over_polarisations_eV": 1.31, "polarisation_of_plasmon_and_onset": "across c", "lowest_plasmon_eV": 11.91, "interband_onset_eV": null, "reflectance_percent": {"450 nm": 39, "550 nm": 50, "633 nm": 51, "650 nm": 50}, "permittivity_at_633_nm": {"ε1": 0.31, "ε2": 16}, "dip_in_reflectance": {"wavelength_nm": 660, "reflectance_percent": 50}, "interband_ε2": {"0.5 eV": 31, "0.75 eV": 22, "1 eV": 17, "1.25 eV": 26, "1.5 eV": 20, "2 eV": 16, "3 eV": 7.9, "5 eV": 6.9}, "colour_CIELAB": {"L*": 75, "a*": 2, "b*": 12, "C*": 12}, "sunlight_absorbed_by_an_opaque_piece_percent": 49, "daylight_through_a_10_nm_film_percent": 37, "width_of_hyperbolic_range_eV": 0.0, "absorption_of_a_small_sphere_in_water_um2_per_um3": {"400 to 700 nm": 23, "700 to 1350 nm": 6.2}, "mean_interband_ε2_from_800_to_2500_nm": 22}, "ground_state": {"method": "r²SCAN", "program": "dft", "energy_above_hull_meV_per_atom": 8, "magnetic_order": "none"}, "notes_on_the_results": {"notes": ["The free electrons' plasma energy is 2.97 eV (3.5 across c and 1.3 along c). The plasmon is given for light polarised across c, where the crystal conducts best. That polarisation's ε₁ first rises through zero at 1.04 eV, but with an ε₂ of 18 that is too damped to count as a plasmon. The lowest zero that is sharp, or has little loss, is the plasmon at 11.91 eV. By axis, the lowest plasmons are: none under 8 eV (a zero at 1.04 eV is too damped) across c and 6.91 eV (a zero at 0.25 eV is too damped) along c.", "Up to 8 eV, the mean ε₂ of the transitions between bands has a local peak of 28 at 1.3 eV. For light polarised across c, the ε₂ of the transitions between bands is already over 1 at 0.3 eV, the lowest energy that is looked at, so no onset is given. A clear window, in which it stays under 1 just above the plasmon, is looked for only where the plasmon lies under 5 eV.", "At 633 nm, by axis, ε is −2.7 + 15i across c and 6.2 + 18i along c. Depending on the polarisation, it reflects 53% across c and 47% along c, a contrast of 6 points.", "The absorption of a small sphere of it in water has no strong, clear peak between 0.5 and 5 eV, but rises to 69 μm² per μm³ by 5 eV. The sphere's plasmon needs ε₁ near −3.5 and a small ε₂.", "From 1.33 eV to 2.09 eV, ε₁ is negative for one polarisation and positive for another, and that is the widest of several such stretches. But to count as hyperbolic it has to be larger in size than ε₂ in both, and no such range is 0.05 eV wide. Within that stretch it comes nearest at 1.48 eV, where ε is −7.4 + 22i across c and 7.8 + 19i along c."]}, "run_times": {"this_property": ["r²SCAN single point with independent-particle optics (6 atoms, 450 k-points, 103 bands, k·p interpolation between the k-points): 67 s on 4 vCPUs (AMD EPYC)."]}}